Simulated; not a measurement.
{"formula": "Nb2NiRuSn2", "space_group": "I-42d", "property": "second-order optical susceptibility", "method": {"name": "r²SCAN perturbation theory to third order, for the electrons at low frequency with the ions held", "program": "The DFT code, with our own scripts for the figures over directions", "known_error": "The error of these figures isn't known, since our tests against measurement counted no such run."}, "notes": ["The response has local fields but no excitons, and keeps r²SCAN's own gap, which is about 0.4 eV on its k-mesh, though a mesh can miss the band edges.", "A direction in square brackets is a lattice vector's.", "The values leave out spin–orbit coupling.", "The remaining notes are on the crystal's structure and ground state.", "In an intermetallic compound, boride, carbide or silicide of a transition metal, the gap in r²SCAN can be too wide as well as too narrow."], "caution": "Some of these results are doubtful; see the notes after them.", "values": {"powder_d_pm_per_V": null, "largest_d_with_pump_and_harmonic_polarised_alike_pm_per_V": null}, "structure": {"cell": {"a": 6.085, "c": 12.134}, "sites": [["Nb", "8d", 0.2532, 0.25, 0.125], ["Ni", "4a", 0, 0, 0], ["Ru", "4b", 0, 0, 0.5], ["Sn", "8d", 0.7626, 0.25, 0.125]], "relaxed_in": "r²SCAN", "starting_structure": "a calculated one from the Open Quantum Materials Database"}, "ground_state": {"method": "r²SCAN", "program": "dft", "energy_above_hull_meV_per_atom": 0, "magnetic_order": "none"}, "notes_on_the_results": {"notes": ["This run failed a check, so its figures are only in these notes, as calculated, and aren't given as values. In r²SCAN the least direct gap is only 0.66 eV, under our limit of 0.7 eV, below which a response of third order depends strongly on the gap, and may not be converged.", "d = χ⁽²⁾/2 in pm/V, with x, y and z along a, b and c: d₁₄ = −163, and symmetry gives the rest.", "Kurtz and Perry's root mean square over orientations, as for a powder, is 138 pm/V. With the pump and its harmonic polarised alike, d reaches 188 pm/V, along [221].", "The electrons' refractive index at low frequency is 4.948 for light polarised across c and 4.950 along it. Miller's ratio, the powder's d over the cube of the mean susceptibility of 23.5, is 0.011 pm/V. The run bounds its own numerical error at 0.28 pm/V in an entry of d."]}, "run_times": {"this_property": ["r²SCAN DFPT Raman tensors and χ⁽²⁾ with their ground state (12 atoms, 4×4×4 k-mesh, 9×9×9 k-mesh for the density and further k-points of its own for the field's response): 8.8 min on 16 vCPUs (Intel Xeon)."]}}